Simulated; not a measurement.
{"material": "amorphous Zr₀.₇Ti₀.₃O₁.₂₂N₀.₅₂ on monolayer WSe₂", "family": "amorphous insulators on monolayer channels", "design": {"channel": "WSe2", "host": "Zr", "guest": "Ti", "share": 0.3, "nitrogen": 0.3}, "what": "one periodic stack of amorphous Zr₀.₇Ti₀.₃O₁.₂₂N₀.₅₂ and monolayer WSe₂, with two interfaces", "formula": "Ti13W12Zr31H8N24O56Se24", "method": "A stack is periodic, with one perfect trigonal prismatic sheet of 12 formula units between the two faces of a film of the insulator. The film was melted and quenched alone by the learned potential PET-MAD, with every mass set to 25 u, and four hydrogens on each face, which extra anions balance (two H₂O in an oxide). Restraints kept it within 21 Å, the anions apart, and each hydrogen on an anion near its face. That potential, with D3's dispersion, laid the sheet on the film and set the stack's height. Then r²SCAN+rVV10 relaxed its atoms for up to about eight steps at Γ, and r²SCAN at one other k-point lined up the sheet and the film's middle by the potentials at their atoms. The insulator's edges are medians over 6 cells of the glass alone, which PET-MAD quenched and r²SCAN relaxed. They are from PBE0 with 1/ε∞ of exact exchange, in one snapshot of PET-MAD's zero-point and 300 K vibrations. The sheet is cut from the 2H crystal, as r²SCAN+rVV10 relaxes that. Its edges are the free sheet's in HSE06, each moved as spin–orbit coupling moves r²SCAN's. The code is our DFT code, but for the crystal, the spin–orbit shifts and the glass's ε∞, which are VASP's.", "check_against_measurements": {"summary": "This method failed its check, against 20 barriers for holes by photoemission on MoS₂ and WS₂ of one or more layers. A change of insulator was 1.31 eV off (root mean square), where 0.5 was allowed and predicting no change gives 1.28. The values were 1.0 eV off, and the worst, one each of TiO₂ and ZnO, 2.5 eV. Three changes of channel on silica were 0.95 eV off, against 0.57. Six conduction edges by internal photoemission were from 0.4 eV too low to 1.4 eV too high. These figures are from before hydrogen was tethered to the anions in the melt. The channel's gap, which the barrier for electrons subtracts, is unchecked, as are the density, the permittivity and the bonds.", "properties": {}}, "caveats": ["The barriers rest on the dipoles of the film's faces, which the potential and the assumed amount of hydrogen set, and the standard errors leave that out. The potential feels no long-range field, and nothing keeps a film unpolarised. So a stack's barriers are for the film's middle, between faces whose own can differ by 2 eV. An insulator that is grown on a sheet may meet it quite differently, and its screening of the sheet's gap isn't included.", "A stack has a gap if r²SCAN gives it over 0.3 eV at its one k-point. The others are averaged in, and the mean is unsound if they are the majority.", "By our own rule, a cell is partly crystallised if its cations' strongest Bragg peak is over half a perfect crystal's. Glassy ones have 0.15 to 0.4 of it, and some lie between.", "The hybrid's gaps of these glasses can miss those of real films by about 2 eV either way. Silica's is 9.9 eV against a measured 8.9 (Afanas'ev and Stesmans, 2000).", "The quick quench leaves defects in some films, such as molecules of water, or silicon with under four anions."], "this_stack": {"electron_barrier_ev": -0.023, "hole_barrier_ev": 1.975, "r2scan_gap_at_one_k_point_ev": 1.516}, "mean_of_all_stacks": {"electron_barrier_ev": 0.474, "hole_barrier_ev": 1.478, "percent_with_a_gap": 100.0}, "partly_crystallised": false, "strongest_bragg_peak_of_the_cations": 0.307, "closest_pair_across_without_hydrogen": {"atoms": "Se–O", "angstrom": 2.81}, "hydrogens_on_no_anion": 0, "oxygens_with_two_or_more_hydrogens": 1, "quench_ps": 14.7, "structure_from_learned_potential": {"lattice_angstrom": [[11.424, 0.0, 0.0], [-5.712, 9.894, 0.0], [0.0, 0.0, 22.861]], "sites_fractional": [["W", 0.1747, 0.6957, 0.0667], ["Se", 0.8399, 0.3598, 0.9936], ["Se", 0.8408, 0.3634, 0.1386], ["W", 0.341, 0.0293, 0.0674], ["Se", 0.0086, 0.6958, 0.9936], ["Se", 0.0048, 0.6921, 0.1379], ["W", 0.1741, 0.1971, 0.0667], ["Se", 0.8412, 0.8624, 0.9947], ["Se", 0.842, 0.8606, 0.1409], ["W", 0.3419, 0.5295, 0.0671], ["Se", 0.0063, 0.1944, 0.9945], ["Se", 0.0088, 0.1972, 0.1404], ["W", 0.5077, 0.8613, 0.0683], ["Se", 0.1754, 0.5292, 0.9941], ["Se", 0.1755, 0.5299, 0.1397], ["W", 0.5072, 0.3631, 0.0676], ["Se", 0.175, 0.0292, 0.9946], ["Se", 0.1737, 0.0307, 0.1386], ["W", 0.6746, 0.6956, 0.0674], ["Se", 0.3415, 0.3629, 0.994], ["Se", 0.34, 0.363, 0.1397], ["W", 0.8426, 0.0281, 0.0687], ["Se", 0.5084, 0.6964, 0.9946], ["Se", 0.508, 0.6949, 0.1405], ["W", 0.6742, 0.1953, 0.0677], ["Se", 0.343, 0.8636, 0.9949], ["Se", 0.3401, 0.862, 0.1399], ["W", 0.8395, 0.528, 0.0655], ["Se", 0.5076, 0.196, 0.9954], ["Se", 0.5074, 0.1958, 0.1403], ["W", 0.0071, 0.8615, 0.0669], ["Se", 0.6724, 0.5286, 0.9939], ["Se", 0.6752, 0.529, 0.1396], ["W", 0.0081, 0.3623, 0.0669], ["Se", 0.6761, 0.0269, 0.9972], ["Se", 0.6747, 0.0291, 0.1409], ["Zr", 0.0582, 0.7252, 0.388], ["O", 0.6022, 0.1039, 0.8897], ["O", 0.288, 0.1019, 0.4604], ["Zr", 0.2331, 0.0518, 0.3703], ["O", 0.4746, 0.3544, 0.2556], ["O", 0.1394, 0.8535, 0.2372], ["O", 0.5376, 0.5256, 0.3552], ["O", 0.8301, 0.3027, 0.6911], ["Zr", 0.6863, 0.4069, 0.5425], ["Zr", 0.9958, 0.4961, 0.6772], ["O", 0.8716, 0.5239, 0.7396], ["Zr", 0.0948, 0.3169, 0.5869], ["O", 0.6949, 0.2216, 0.2664], ["O", 0.0328, 0.8654, 0.7947], ["N", 0.4663, 0.7447, 0.5141], ["Zr", 0.2214, 0.1325, 0.6895], ["N", 0.0837, 0.4694, 0.7569], ["Zr", 0.0958, 0.0006, 0.5049], ["O", 0.6581, 0.5314, 0.4746], ["O", 0.4756, 0.3692, 0.544], ["O", 0.4165, 0.6435, 0.7331], ["Ti", 0.6972, 0.082, 0.3113], ["Zr", 0.3029, 0.6453, 0.5939], ["Zr", 0.8932, 0.8474, 0.7377], ["O", 0.5677, 0.2383, 0.7253], ["O", 0.5598, 0.255, 0.4718], ["O", 0.0011, 0.4126, 0.2531], ["Zr", 0.5695, 0.6602, 0.6788], ["O", 0.8513, 0.273, 0.3549], ["Zr", 0.4234, 0.1042, 0.5311], ["Ti", 0.1763, 0.5804, 0.8197], ["Zr", 0.5638, 0.1707, 0.8161], ["Ti", 0.7254, 0.5724, 0.3368], ["O", 0.6368, 0.0592, 0.6622], ["Zr", 0.1835, 0.5247, 0.297], ["N", 0.0339, 0.126, 0.5453], ["N", 0.2031, 0.2385, 0.7582], ["N", 0.3044, 0.9852, 0.707], ["Zr", 0.2792, 0.5763, 0.4458], ["O", 0.0144, 0.557, 0.3379], ["O", 0.3696, 0.2607, 0.3594], ["Ti", 0.4252, 0.3837, 0.6229], ["O", 0.7359, 0.7472, 0.3089], ["Zr", 0.0216, 0.2306, 0.3656], ["O", 0.8212, 0.9678, 0.7536], ["O", 0.1194, 0.6184, 0.4448], ["O", 0.9818, 0.6778, 0.6525], ["O", 0.8009, 0.5245, 0.2764], ["N", 0.2404, 0.3011, 0.6414], ["N", 0.0399, 0.9681, 0.675], ["O", 0.1752, 0.4829, 0.6514], ["Ti", 0.5421, 0.8658, 0.4449], ["Zr", 0.7117, 0.2415, 0.4229], ["Ti", 0.7877, 0.2172, 0.6128], ["Zr", 0.1658, 0.8497, 0.6236], ["O", 0.2603, 0.8885, 0.3899], ["Zr", 0.8762, 0.4177, 0.8104], ["O", 0.044, 0.8171, 0.4638], ["O", 0.9738, 0.2359, 0.4516], ["O", 0.8516, 0.0496, 0.3321], ["O", 0.8255, 0.3829, 0.4826], ["Ti", 0.4878, 0.1126, 0.6661], ["N", 0.6534, 0.3712, 0.3679], ["N", 0.4089, 0.7538, 0.3915], ["O", 0.4835, 0.9819, 0.4973], ["N", 0.681, 0.3867, 0.8187], ["N", 0.8717, 0.5973, 0.5388], ["Zr", 0.9059, 0.9884, 0.6116], ["Ti", 0.3763, 0.4059, 0.2994], ["Zr", 0.3956, 0.8123, 0.7246], ["N", 0.1919, 0.4898, 0.5307], ["N", 0.3544, 0.0414, 0.2992], ["N", 0.624, 0.2104, 0.5825], ["Zr", 0.2284, 0.9216, 0.7922], ["Ti", 0.8459, 0.7153, 0.485], ["Zr", 0.251, 0.4264, 0.7269], ["O", 0.0286, 0.5326, 0.865], ["N", 0.9737, 0.8521, 0.569], ["O", 0.2617, 0.7429, 0.2887], ["N", 0.2682, 0.7644, 0.7968], ["O", 0.1645, 0.7068, 0.5639], ["Ti", 0.3963, 0.9165, 0.3339], ["O", 0.0495, 0.8848, 0.3396], ["O", 0.6594, 0.8158, 0.4071], ["Zr", 0.6667, 0.4543, 0.7383], ["O", 0.7115, 0.6555, 0.7429], ["O", 0.075, 0.0926, 0.3892], ["N", 0.7671, 0.047, 0.563], ["N", 0.1716, 0.3102, 0.2927], ["O", 0.6824, 0.5037, 0.625], ["O", 0.5683, 0.903, 0.2913], ["Ti", 0.8727, 0.4149, 0.297], ["O", 0.7968, 0.2172, 0.8056], ["O", 0.4972, 0.7946, 0.6417], ["O", 0.7243, 0.7305, 0.539], ["O", 0.3652, 0.0856, 0.8318], ["N", 0.9433, 0.3868, 0.5907], ["N", 0.3832, 0.5712, 0.2826], ["Zr", 0.5611, 0.9413, 0.5753], ["Zr", 0.8753, 0.8886, 0.3693], ["N", 0.8479, 0.6798, 0.3956], ["O", 0.8896, 0.9273, 0.4619], ["Zr", 0.0152, 0.5325, 0.5195], ["N", 0.5678, 0.0777, 0.3623], ["O", 0.4018, 0.4874, 0.4529], ["Zr", 0.53, 0.2337, 0.3], ["O", 0.4081, 0.2054, 0.6371], ["O", 0.4789, 0.4509, 0.7044], ["Ti", 0.8509, 0.69, 0.6058], ["O", 0.2824, 0.4896, 0.8253], ["O", 0.2309, 0.0176, 0.5681], ["N", 0.5618, 0.9882, 0.7684], ["O", 0.2381, 0.7283, 0.6666], ["O", 0.4006, 0.9641, 0.6043], ["O", 0.7136, 0.0598, 0.4472], ["O", 0.1701, 0.4468, 0.3792], ["O", 0.9277, 0.1602, 0.6537], ["Zr", 0.5317, 0.5942, 0.5224], ["Zr", 0.5006, 0.377, 0.4255], ["Zr", 0.5442, 0.7239, 0.3292], ["N", 0.451, 0.5614, 0.6056], ["Zr", 0.7714, 0.1074, 0.7331], ["O", 0.7683, 0.7969, 0.6505], ["Ti", 0.8657, 0.077, 0.4887], ["H", 0.07, 0.8458, 0.2642], ["H", 0.2053, 0.7691, 0.2645], ["H", 0.2199, 0.9368, 0.2516], ["H", 0.1372, 0.2571, 0.2544], ["H", 0.1984, 0.2244, 0.8022], ["H", 0.6894, 0.1126, 0.8954], ["H", 0.564, 0.9486, 0.8086], ["H", 0.3746, 0.5374, 0.8387]]}, "structure_after_r2scan": {"lattice_angstrom": [[11.424, 0.0, 0.0], [-5.712, 9.894, 0.0], [0.0, 0.0, 22.861]], "sites_fractional": [["W", 0.179, 0.7026, 0.0639], ["Se", 0.8441, 0.3656, 0.9902], ["Se", 0.8448, 0.3696, 0.1364], ["W", 0.3459, 0.0355, 0.0643], ["Se", 0.0127, 0.7023, 0.9901], ["Se", 0.0083, 0.697, 0.1356], ["W", 0.1792, 0.2033, 0.0636], ["Se", 0.8463, 0.8691, 0.9918], ["Se", 0.8468, 0.8666, 0.1386], ["W", 0.3469, 0.536, 0.0643], ["Se", 0.0111, 0.2011, 0.9914], ["Se", 0.0144, 0.2043, 0.138], ["W", 0.5119, 0.8675, 0.0652], ["Se", 0.1801, 0.5357, 0.9913], ["Se", 0.1801, 0.5364, 0.1371], ["W", 0.5118, 0.3689, 0.0645], ["Se", 0.1791, 0.0352, 0.991], ["Se", 0.1789, 0.0373, 0.1364], ["W", 0.6794, 0.702, 0.0645], ["Se", 0.3463, 0.3694, 0.9907], ["Se", 0.345, 0.3691, 0.1371], ["W", 0.8483, 0.0347, 0.0662], ["Se", 0.5131, 0.7029, 0.9913], ["Se", 0.513, 0.7015, 0.1381], ["W", 0.6787, 0.2015, 0.0647], ["Se", 0.347, 0.8694, 0.9911], ["Se", 0.3451, 0.8686, 0.1375], ["W", 0.844, 0.5337, 0.0623], ["Se", 0.5125, 0.2027, 0.9918], ["Se", 0.512, 0.2019, 0.1377], ["W", 0.0123, 0.8676, 0.0642], ["Se", 0.6769, 0.5352, 0.9905], ["Se", 0.6796, 0.5349, 0.1371], ["W", 0.012, 0.3687, 0.0641], ["Se", 0.6824, 0.0334, 0.9946], ["Se", 0.6795, 0.0349, 0.1386], ["Zr", 0.0578, 0.7233, 0.3883], ["O", 0.5814, 0.0783, 0.8877], ["O", 0.2868, 0.0967, 0.4609], ["Zr", 0.2316, 0.0492, 0.3703], ["O", 0.4763, 0.355, 0.2563], ["O", 0.1403, 0.8518, 0.2349], ["O", 0.5365, 0.5231, 0.357], ["O", 0.835, 0.2969, 0.6928], ["Zr", 0.6859, 0.4048, 0.5424], ["Zr", 0.9957, 0.496, 0.6785], ["O", 0.8605, 0.5119, 0.7386], ["Zr", 0.093, 0.3118, 0.5893], ["O", 0.6956, 0.2213, 0.2656], ["O", 0.0283, 0.8601, 0.7964], ["N", 0.4645, 0.7436, 0.516], ["Zr", 0.2219, 0.133, 0.6906], ["N", 0.0824, 0.4718, 0.7587], ["Zr", 0.0967, 0.9983, 0.5062], ["O", 0.6548, 0.529, 0.4748], ["O", 0.4715, 0.3619, 0.5441], ["O", 0.4134, 0.6401, 0.734], ["Ti", 0.6973, 0.0825, 0.3114], ["Zr", 0.2984, 0.6433, 0.5953], ["Zr", 0.8919, 0.8468, 0.739], ["O", 0.5709, 0.2369, 0.7283], ["O", 0.5601, 0.2528, 0.4726], ["O", 0.0037, 0.4121, 0.2533], ["Zr", 0.5693, 0.6602, 0.6793], ["O", 0.8503, 0.2715, 0.3541], ["Zr", 0.4236, 0.1029, 0.5326], ["Ti", 0.1738, 0.5788, 0.8223], ["Zr", 0.5592, 0.1708, 0.819], ["Ti", 0.7221, 0.5659, 0.3377], ["O", 0.6376, 0.0599, 0.6627], ["Zr", 0.1856, 0.5252, 0.2968], ["N", 0.0324, 0.124, 0.545], ["N", 0.2087, 0.2392, 0.7601], ["N", 0.3005, 0.9808, 0.7079], ["Zr", 0.2773, 0.5745, 0.4468], ["O", 0.0153, 0.5575, 0.3372], ["O", 0.3692, 0.2587, 0.3602], ["Ti", 0.427, 0.3825, 0.6228], ["O", 0.7364, 0.7464, 0.3106], ["Zr", 0.0217, 0.2302, 0.3652], ["O", 0.8216, 0.9703, 0.7519], ["O", 0.1178, 0.6169, 0.4453], ["O", 0.977, 0.6763, 0.6545], ["O", 0.7965, 0.519, 0.2765], ["N", 0.2426, 0.3006, 0.6428], ["N", 0.0412, 0.966, 0.6769], ["O", 0.1741, 0.4793, 0.6528], ["Ti", 0.5402, 0.8632, 0.4467], ["Zr", 0.7127, 0.2417, 0.4234], ["Ti", 0.7877, 0.2163, 0.6136], ["Zr", 0.1619, 0.8496, 0.626], ["O", 0.26, 0.8868, 0.389], ["Zr", 0.8725, 0.4163, 0.8119], ["O", 0.0418, 0.8164, 0.4636], ["O", 0.9731, 0.2351, 0.451], ["O", 0.8505, 0.0483, 0.3329], ["O", 0.8264, 0.3817, 0.4833], ["Ti", 0.4851, 0.1084, 0.6697], ["N", 0.6527, 0.3702, 0.3692], ["N", 0.4081, 0.7524, 0.3933], ["O", 0.483, 0.9802, 0.4991], ["N", 0.6763, 0.3874, 0.8228], ["N", 0.8706, 0.5979, 0.5377], ["Zr", 0.9077, 0.9876, 0.6127], ["Ti", 0.3764, 0.4035, 0.3002], ["Zr", 0.3901, 0.8077, 0.7261], ["N", 0.1882, 0.4902, 0.5321], ["N", 0.3551, 0.0417, 0.2993], ["N", 0.6254, 0.2104, 0.5831], ["Zr", 0.2236, 0.9197, 0.795], ["Ti", 0.8432, 0.7117, 0.4836], ["Zr", 0.2524, 0.4271, 0.7288], ["O", 0.0248, 0.5337, 0.8656], ["N", 0.9757, 0.8527, 0.5712], ["O", 0.267, 0.7437, 0.2874], ["N", 0.2652, 0.7631, 0.7983], ["O", 0.1619, 0.7065, 0.5656], ["Ti", 0.3971, 0.917, 0.3329], ["O", 0.0472, 0.8815, 0.3398], ["O", 0.6582, 0.8131, 0.409], ["Zr", 0.66, 0.4528, 0.7429], ["O", 0.7104, 0.6562, 0.7439], ["O", 0.0755, 0.0927, 0.3881], ["N", 0.7665, 0.0465, 0.5641], ["N", 0.1734, 0.3107, 0.2931], ["O", 0.677, 0.5041, 0.6225], ["O", 0.567, 0.9018, 0.2928], ["Ti", 0.8736, 0.4139, 0.2958], ["O", 0.788, 0.2155, 0.8085], ["O", 0.4955, 0.7932, 0.6436], ["O", 0.7257, 0.7311, 0.5384], ["O", 0.3604, 0.088, 0.8311], ["N", 0.941, 0.3881, 0.5928], ["N", 0.3853, 0.5702, 0.2845], ["Zr", 0.561, 0.9397, 0.577], ["Zr", 0.8749, 0.8883, 0.369], ["N", 0.8458, 0.6746, 0.3969], ["O", 0.8905, 0.9293, 0.4619], ["Zr", 0.0155, 0.5317, 0.5205], ["N", 0.569, 0.0796, 0.362], ["O", 0.3992, 0.4854, 0.4549], ["Zr", 0.532, 0.2335, 0.2996], ["O", 0.4137, 0.208, 0.6409], ["O", 0.4788, 0.4515, 0.7053], ["Ti", 0.8489, 0.6873, 0.6053], ["O", 0.2775, 0.4845, 0.8261], ["O", 0.2319, 0.0197, 0.5704], ["N", 0.5552, 0.987, 0.7681], ["O", 0.2318, 0.723, 0.6682], ["O", 0.4019, 0.9645, 0.6068], ["O", 0.7129, 0.0593, 0.4483], ["O", 0.1709, 0.4472, 0.3793], ["O", 0.9402, 0.1666, 0.6505], ["Zr", 0.5323, 0.595, 0.5231], ["Zr", 0.4964, 0.3738, 0.4271], ["Zr", 0.5451, 0.7238, 0.3306], ["N", 0.451, 0.5602, 0.6062], ["Zr", 0.7637, 0.1054, 0.736], ["O", 0.7693, 0.7957, 0.6509], ["Ti", 0.8665, 0.0771, 0.489], ["H", 0.0683, 0.841, 0.2609], ["H", 0.2106, 0.769, 0.263], ["H", 0.2181, 0.9367, 0.2491], ["H", 0.1383, 0.2569, 0.255], ["H", 0.2069, 0.227, 0.8043], ["H", 0.6656, 0.0804, 0.8941], ["H", 0.5522, 0.9472, 0.8089], ["H", 0.3652, 0.5211, 0.8441]]}, "definitions": "The barrier for holes is the channel's valence edge less the insulator's, and that for electrons is the insulator's conduction edge less the channel's. By our own rule, the glass's valence edge passes over one filled level for every 20 anions, which in oxides usually puts it 0.2 to 0.7 eV under the highest, and with nitrogen can put it further. Its conduction edge passes over up to as many empty levels that are spread over fewer than ten atoms.", "run_times": ["r²SCAN and HSE06 on the channel in our DFT code, 2 runs (3 to 12 atoms): 24 to 45 s each on 16 vCPUs (AMD EPYC, Intel Xeon).", "melt, quench and vibrations of the glass with PET-MAD, 6 runs (104 atoms): 1,508 to 2,267 s each on 4 vCPUs (AMD EPYC).", "r²SCAN relaxation of the glass in our DFT code, 6 runs (104 atoms): 190 to 417 s each on 16 vCPUs (AMD EPYC).", "levels of the glass in our DFT code, once with HSE06 and twice with dielectric-dependent PBE0, 6 runs (104 atoms): 248 to 750 s each on 16 vCPUs (AMD EPYC).", "melt and quench of the film with PET-MAD, 16 runs (132 atoms): 937 to 2,242 s each on 4 vCPUs (AMD EPYC, Intel Xeon).", "relaxation of the sheet on the film with PET-MAD and D3, 16 runs (168 atoms): 488 to 747 s each on 4 vCPUs (AMD EPYC).", "r²SCAN+rVV10 relaxation of the stack in our DFT code, 16 runs (168 atoms): 100 to 163 s each on 16 vCPUs (AMD EPYC)."]}